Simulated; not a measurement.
{"formula": "LiAgC2", "space_group": "P-6m2", "property": "Bader charges", "method": {"name": "r²SCAN, with Bader's analysis of the density", "program": "our DFT code", "known_error": "In our tests on over 100 crystals, our DFT code's and VASP's mean charges of an element differed by 0.01 e in the median, and by about 0.3 e at most, in perchlorates, where our DFT code's match a calculation with all the electrons."}, "notes": ["A Bader charge is not an oxidation state: in a salt it's usually smaller, and in an alloy it also counts how the atoms share the space.", "Our own script averages the atoms' charges, and gives any maximum of the density on a bond between two like atoms of a non-metal or metalloid to those atoms.", "The remaining notes are on the crystal's structure and ground state.", "In an intermetallic compound, boride, carbide or silicide of a transition metal, the gap in r²SCAN can be too wide as well as too narrow."], "values": {"mean_charges_e": {"Li": 0.9, "Ag": 0.36, "C": -0.63}, "mean_basin_volumes_Å3": {"Li": 3.6, "Ag": 27.2, "C": 17.4}}, "structure": {"cell": {"a": 3.773, "c": 5.316}, "sites": [["Li", "1a", 0, 0, 0], ["Ag", "1d", "1/3", "2/3", 0.5], ["C", "2h", "1/3", "2/3", 0.1165]], "relaxed_in": "r²SCAN", "starting_structure": "a calculated one from the Materials Project"}, "ground_state": {"method": "r²SCAN", "program": "our DFT code", "energy_above_hull_meV_per_atom": 428, "magnetic_order": "none"}, "run_times": {"this_property": ["Our DFT code, r²SCAN single point with Bader charges (4 atoms, 700 k-points): 4 s on 4 vCPUs (Intel Xeon)."]}}